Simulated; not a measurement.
{"material": "amorphous SiO₂/largely crystalline HfO₂ with an oxide layer of 75% Zr and 25% Ge", "family": "dipole layers between amorphous silica and largely crystalline hafnia", "design": {"dopant": "Zr", "codopant": "Ge", "share": 25}, "added_cations_1e14_per_cm2": {"Ge": 1.81, "Zr": 5.44}, "method": "Learned potentials made this structure. NEP89 quenched the two films, and PET-MAD relaxed them, and then, with every mass set to 25 u, melted the middle of the stack at 5000 K, held it at 3200 K for 4.5 ps, cooled it to 1400 K in 9 ps and then to 100 K, and relaxed it. r²SCAN at 500 eV (PAW, Γ point, dipole correction) then relaxed it for up to 12 steps, towards 0.12 eV/Å. Atoms tagged 0 stayed where the potentials put them, and those tagged 2 moved as one body. The undoped stacks' and crystalline oxides' values were calculated beforehand in the DFT code, with the same PAW files. A threshold shift is the vacuum step of a blank, which is the same stack with a layer of HfO₂, less this stack's.", "check_against_measurements": "This method missed its check: for six elements, differences between mean shifts were 0.32 V off, where 0.25 was allowed and predicting no change gives 0.44. That supports a large change's direction, and not its size. The other quantities are unchecked. No measured shift was compared for Ge. No measured shift was compared for Zr.", "limits": "There is no silicon channel, gate metal or fixed charge, and the layer was put at the interface by hand. The potentials have no explicit long-range electrostatics. PET-MAD's energies favour large dipoles more than r²SCAN's do, so it probably exaggerates differences between layers. The slab's free faces can set its gap. The melt's height is fixed by an assumed volume for each oxide, which the added thickness mostly repeats.", "note": "This is one small glass. Its step scatters from glass to glass by 0.6 to 1.2 V, depending on the layer, so only the mean of many is a prediction. A state's shares are as the DFT code divides it among the atoms, and another division would give other shares.", "zero_of_the_shifts": "The blank only adds HfO₂ to HfO₂, which should shift nothing, yet its vacuum step lies 0.26 ± 0.05 V from that of the stack with no layer, for an unknown cause. So the zero of these shifts is unsure by about that much, and those from the blank were mostly more negative than the measured ones. This layer's mean shift is negative from the blank and positive from the stack with no layer, so the calculation doesn't show which way it moves a threshold.", "threshold_shift_of_all_cells_V": {"mean": -0.097, "standard_error": 0.07, "cells": 127, "mean_from_the_stack_with_no_layer": 0.168}, "r2SCAN": {"vacuum_step_hafnia_less_silica_eV": -1.679, "slab_gap_eV": 4.25, "highest_filled_state_shares": {"O": 0.93, "Si": 0.0, "Hf": 0.05, "Zr": 0.02, "Ge": 0.0}, "lowest_empty_state_shares": {"O": 0.32, "Si": 0.01, "Hf": 0.05, "Zr": 0.6, "Ge": 0.02}, "threshold_shift_V": 0.314, "largest_force_left_eV_per_angstrom": 0.088, "dopants": {"Ge": {"effective_coordination_number": 4.33, "oxygen_bond_angstrom": 1.79, "share_of_its_oxygens_on_Si": 0.11, "share_of_its_oxygens_on_Hf": 0.78}, "Zr": {"effective_coordination_number": 5.3, "oxygen_bond_angstrom": 2.08, "share_of_its_oxygens_on_Si": 0.33, "share_of_its_oxygens_on_Hf": 0.7}}, "Si_O_Si_bridges": 42, "oxygens_on_one_Si": 14, "O_O_bonds": 0}, "structure_from_the_learned_potentials": {"cell_angstrom": [10.5, 10.5, 29.0], "elements": "O O O O O Si Si O Si Si Si Si O O O O O O Si O O O Si O Si Si O Si Si O O O O O O Si O O O O Si O O O O Si Si Si O O O Si Si Si O O O O O O O Si O O O Si O O Si Si O O Hf O O O Hf Hf O O O O Hf O O Hf O O Hf O Hf O O O Hf O O O O O Hf Hf O O O O O O O Hf O O O O O O O Hf Hf Hf Hf O O O O O Hf O O Hf Hf O O Hf Hf O O Hf Hf O Hf Hf O O O Zr Zr O O O O O Zr O O O Ge Ge O Zr O O O Zr O O O Zr", "tags": "000111011101001011000011101100111010001100010100101011000010011110001111122112112121112111222211122221122222211211121122211122222212112112111221111111111111111111111111", "positions_angstrom": [[0.65, 7.372, 8.561], [7.923, 1.244, 8.79], [8.606, 9.774, 5.777], [3.047, 3.089, 16.337], [2.684, 10.137, 11.009], [8.165, 6.438, 9.868], [7.054, 9.508, 6.219], [7.002, 5.886, 10.865], [7.954, 2.849, 9.155], [5.92, 4.654, 10.801], [3.577, 5.791, 7.152], [8.629, 0.502, 16.587], [9.646, 9.429, 8.084], [1.666, 3.479, 5.225], [8.785, 7.924, 10.021], [0.365, 2.667, 7.323], [9.247, 2.45, 12.874], [3.379, 7.659, 10.202], [6.63, 6.561, 6.955], [2.725, 1.775, 6.846], [2.504, 6.864, 6.552], [7.392, 6.573, 8.399], [3.32, 1.989, 15.132], [0.527, 1.248, 11.17], [5.273, 2.646, 13.082], [6.426, 0.661, 8.527], [5.738, 0.472, 9.943], [10.079, 2.519, 11.499], [10.016, 9.482, 6.516], [9.395, 3.806, 5.452], [9.104, 2.879, 10.259], [9.538, 5.583, 10.286], [5.007, 9.166, 11.601], [0.58, 0.2, 6.333], [5.699, 3.932, 12.22], [1.262, 1.297, 7.336], [8.175, 3.65, 7.765], [7.003, 2.709, 5.526], [6.574, 3.536, 9.778], [4.446, 5.264, 10.519], [0.353, 3.848, 6.176], [1.536, 0.612, 8.764], [5.041, 6.431, 7.243], [3.847, 2.84, 13.852], [3.737, 4.37, 6.406], [3.458, 8.75, 11.414], [5.783, 1.675, 5.835], [3.136, 2.977, 5.841], [7.213, 10.272, 12.269], [4.432, 2.27, 5.108], [9.226, 5.918, 18.022], [7.929, 3.869, 6.178], [3.093, 6.062, 10.079], [1.304, 0.126, 10.313], [6.676, 9.743, 7.792], [6.801, 7.912, 6.05], [5.627, 1.62, 7.469], [6.175, 0.134, 5.393], [2.873, 6.048, 15.269], [0.434, 5.36, 6.793], [0.163, 8.031, 6.1], [10.119, 8.454, 9.267], [0.411, 9.281, 10.373], [6.528, 2.488, 14.088], [3.048, 8.098, 12.846], [0.928, 6.899, 7.006], [2.892, 5.455, 8.583], [7.207, 5.324, 6.068], [5.813, 0.054, 11.504], [0.258, 5.355, 11.385], [0.558, 3.793, 11.605], [10.33, 6.016, 12.841], [10.4, 2.406, 18.64], [1.588, 0.098, 21.879], [10.333, 8.203, 23.89], [0.008, 6.783, 15.775], [7.195, 6.39, 15.274], [3.336, 1.514, 22.363], [8.483, 4.832, 14.794], [10.388, 1.129, 20.197], [6.837, 0.144, 23.834], [7.638, 1.986, 16.502], [10.334, 6.763, 22.366], [5.078, 1.293, 12.24], [0.542, 4.206, 15.108], [8.738, 5.009, 19.716], [5.084, 7.877, 22.076], [10.41, 6.438, 20.234], [1.625, 10.183, 19.793], [3.346, 9.134, 19.802], [5.085, 9.35, 23.464], [8.596, 5.349, 21.88], [3.335, 0.145, 23.836], [8.582, 7.875, 22.078], [8.349, 2.626, 14.629], [9.805, 9.581, 16.622], [6.879, 4.003, 19.884], [6.831, 8.203, 23.892], [5.085, 2.628, 22.072], [6.836, 5.393, 23.835], [5.085, 4.1, 23.463], [1.525, 5.178, 19.811], [1.591, 8.947, 17.837], [10.338, 5.394, 23.84], [3.335, 5.395, 23.837], [3.336, 8.205, 23.89], [8.596, 0.097, 21.88], [1.587, 5.347, 21.88], [10.337, 0.143, 23.837], [1.905, 4.836, 16.382], [3.319, 3.932, 19.936], [8.586, 2.626, 22.077], [1.72, 1.03, 18.19], [8.484, 8.383, 18.55], [1.664, 6.289, 17.988], [1.584, 7.876, 22.079], [6.851, 6.981, 17.069], [3.34, 7.625, 18.324], [3.334, 6.765, 22.365], [6.833, 6.764, 22.366], [1.586, 9.35, 23.465], [5.308, 8.691, 18.311], [6.78, 6.491, 19.951], [3.218, 6.523, 20.21], [5.09, 0.101, 21.879], [10.337, 2.953, 23.887], [8.586, 9.349, 23.465], [6.834, 2.954, 23.889], [1.588, 2.626, 22.076], [1.588, 4.099, 23.464], [8.696, 9.982, 19.897], [3.338, 2.954, 23.889], [3.688, 8.519, 16.318], [5.068, 5.019, 19.66], [6.834, 1.516, 22.364], [10.415, 3.879, 20.13], [6.832, 9.126, 20.137], [8.589, 4.099, 23.464], [5.136, 10.244, 19.852], [6.747, 1.234, 20.224], [6.91, 2.375, 18.533], [10.337, 1.512, 22.363], [5.086, 5.35, 21.878], [4.522, 6.059, 18.066], [5.1, 0.842, 18.156], [7.483, 9.59, 14.133], [10.234, 7.595, 17.765], [5.573, 9.075, 14.571], [8.774, 0.587, 14.812], [1.712, 5.892, 10.915], [5.162, 3.409, 18.231], [2.017, 1.012, 15.017], [3.986, 7.504, 14.506], [1.5, 3.671, 18.201], [4.495, 1.009, 15.611], [8.698, 3.358, 18.394], [6.839, 7.756, 18.694], [10.136, 5.602, 14.528], [8.478, 0.669, 18.318], [3.405, 2.477, 18.536], [10.483, 9.08, 19.816], [10.148, 1.52, 16.707], [7.261, 9.956, 16.33], [1.076, 0.034, 16.499], [3.375, 1.2, 20.197], [8.162, 7.767, 14.296], [5.521, 6.267, 14.363], [5.238, 9.916, 16.457]]}, "structure_after_r2SCAN": {"cell_angstrom": [10.5, 10.5, 29.0], "elements": "O O O O O Si Si O Si Si Si Si O O O O O O Si O O O Si O Si Si O Si Si O O O O O O Si O O O O Si O O O O Si Si Si O O O Si Si Si O O O O O O O Si O O O Si O O Si Si O O Hf O O O Hf Hf O O O O Hf O O Hf O O Hf O Hf O O O Hf O O O O O Hf Hf O O O O O O O Hf O O O O O O O Hf Hf Hf Hf O O O O O Hf O O Hf Hf O O Hf Hf O O Hf Hf O Hf Hf O O O Zr Zr O O O O O Zr O O O Ge Ge O Zr O O O Zr O O O Zr", "tags": "000111011101001011000011101100111010001100010100101011000010011110001111122112112121112111222211122221122222211211121122211122222212112112111221111111111111111111111111", "positions_angstrom": [[0.65, 7.372, 8.561], [7.923, 1.244, 8.79], [8.606, 9.774, 5.777], [3.154, 3.043, 16.19], [2.739, 10.143, 10.959], [8.204, 6.435, 9.841], [7.054, 9.508, 6.219], [7.069, 5.88, 10.862], [7.978, 2.845, 9.141], [5.968, 4.672, 10.762], [3.577, 5.791, 7.152], [8.756, 0.465, 16.416], [9.646, 9.429, 8.084], [1.666, 3.479, 5.225], [8.813, 7.919, 10.031], [0.365, 2.667, 7.323], [9.305, 2.503, 12.779], [3.437, 7.682, 10.122], [6.63, 6.561, 6.955], [2.725, 1.775, 6.846], [2.504, 6.864, 6.552], [7.392, 6.573, 8.399], [3.373, 1.957, 14.968], [0.588, 1.242, 11.179], [5.331, 2.653, 13.019], [6.426, 0.661, 8.527], [5.71, 0.469, 9.919], [10.153, 2.534, 11.421], [10.016, 9.482, 6.516], [9.395, 3.806, 5.452], [9.175, 2.867, 10.186], [9.588, 5.575, 10.199], [5.054, 9.148, 11.577], [0.58, 0.2, 6.333], [5.732, 3.936, 12.157], [1.262, 1.297, 7.336], [8.175, 3.65, 7.765], [7.003, 2.709, 5.526], [6.614, 3.537, 9.765], [4.511, 5.308, 10.471], [0.353, 3.848, 6.176], [1.536, 0.612, 8.764], [5.041, 6.431, 7.243], [3.88, 2.856, 13.724], [3.737, 4.37, 6.406], [3.503, 8.757, 11.346], [5.783, 1.675, 5.835], [3.136, 2.977, 5.841], [7.302, 10.257, 12.136], [4.432, 2.27, 5.108], [9.356, 5.868, 17.83], [7.929, 3.869, 6.178], [3.144, 6.085, 10.051], [1.34, 0.123, 10.305], [6.676, 9.743, 7.792], [6.801, 7.912, 6.05], [5.627, 1.62, 7.469], [6.175, 0.134, 5.393], [3.036, 6.014, 15.129], [0.434, 5.36, 6.793], [0.163, 8.031, 6.1], [10.136, 8.464, 9.267], [0.437, 9.286, 10.373], [6.578, 2.544, 14.039], [3.065, 8.087, 12.756], [0.928, 6.899, 7.006], [2.892, 5.455, 8.583], [7.207, 5.324, 6.068], [5.859, 0.036, 11.466], [0.316, 5.359, 11.29], [0.643, 3.8, 11.485], [10.367, 6.008, 12.735], [10.557, 2.382, 18.458], [1.736, 0.054, 21.68], [10.481, 8.159, 23.69], [0.168, 6.763, 15.639], [7.293, 6.373, 15.089], [3.484, 1.471, 22.163], [8.594, 4.811, 14.704], [10.531, 1.088, 20.0], [6.985, 0.101, 23.634], [7.745, 1.959, 16.358], [10.482, 6.719, 22.166], [5.16, 1.269, 12.23], [0.678, 4.196, 14.946], [8.873, 4.959, 19.521], [5.232, 7.834, 21.876], [10.556, 6.405, 20.028], [1.758, 10.15, 19.592], [3.484, 9.105, 19.604], [5.233, 9.307, 23.264], [8.744, 5.306, 21.68], [3.483, 0.102, 23.636], [8.73, 7.832, 21.878], [8.417, 2.633, 14.519], [9.922, 9.542, 16.441], [7.012, 3.965, 19.695], [6.979, 8.16, 23.692], [5.233, 2.585, 21.872], [6.984, 5.35, 23.635], [5.233, 4.057, 23.263], [1.671, 5.141, 19.622], [1.716, 8.908, 17.653], [10.486, 5.351, 23.64], [3.483, 5.352, 23.638], [3.484, 8.162, 23.69], [8.744, 0.054, 21.68], [1.735, 5.304, 21.68], [10.485, 0.1, 23.638], [2.039, 4.819, 16.217], [3.457, 3.893, 19.746], [8.734, 2.583, 21.878], [1.86, 0.996, 17.991], [8.618, 8.338, 18.378], [1.803, 6.265, 17.813], [1.732, 7.832, 21.879], [6.965, 6.97, 16.879], [3.468, 7.605, 18.132], [3.482, 6.722, 22.165], [6.981, 6.721, 22.166], [1.734, 9.307, 23.265], [5.44, 8.673, 18.121], [6.907, 6.455, 19.754], [3.371, 6.487, 20.016], [5.238, 0.058, 21.679], [10.485, 2.91, 23.687], [8.734, 9.306, 23.265], [6.982, 2.911, 23.689], [1.736, 2.582, 21.876], [1.736, 4.056, 23.265], [8.826, 9.938, 19.712], [3.486, 2.91, 23.689], [3.809, 8.513, 16.138], [5.2, 4.99, 19.456], [6.982, 1.473, 22.164], [10.562, 3.844, 19.95], [6.96, 9.085, 19.96], [8.737, 4.056, 23.264], [5.273, 10.214, 19.657], [6.885, 1.194, 20.034], [7.041, 2.339, 18.353], [10.485, 1.469, 22.163], [5.234, 5.307, 21.678], [4.648, 6.035, 17.868], [5.236, 0.822, 17.96], [7.645, 9.544, 13.972], [10.372, 7.553, 17.627], [5.731, 9.01, 14.421], [8.886, 0.584, 14.642], [1.773, 5.933, 10.892], [5.298, 3.392, 18.034], [2.059, 1.016, 14.828], [4.115, 7.478, 14.346], [1.637, 3.656, 18.025], [4.543, 0.947, 15.408], [8.841, 3.309, 18.23], [6.967, 7.732, 18.504], [10.236, 5.588, 14.418], [8.58, 0.614, 18.139], [3.55, 2.448, 18.338], [10.619, 9.046, 19.626], [10.267, 1.48, 16.548], [7.387, 9.93, 16.143], [1.187, -0.02, 16.305], [3.521, 1.166, 20.003], [8.315, 7.715, 14.123], [5.638, 6.229, 14.162], [5.358, 9.896, 16.272]]}, "run_times": ["melt and quench of 2 cells with the learned potential PET-MAD, 64 runs (168 atoms): 2,061 to 4,903 s each on 4 vCPUs (AMD EPYC, Intel Xeon).", "r²SCAN relaxation, 128 runs (168 atoms): 101 to 600 s each on 16 vCPUs (AMD EPYC, Intel Xeon).", "HSE06 single point, 4 runs (168 atoms): 434 to 776 s each on 16 vCPUs (AMD EPYC, Intel Xeon)."]}